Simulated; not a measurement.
{"formula": "Mg3NF3", "space_group": "Pm-3m", "property": "surface energy and band edges", "of": {"face": "(1 0 0)", "terminations": ["MgF2, with Mg2NF at 2.10 Å beneath it as cut", "Mg2NF, with MgF2 at 2.10 Å beneath it as cut"]}, "method": {"name": "r²SCAN on a slab, with HSE06 for the band edges that are marked so", "program": "dft", "known_error": "In our tests on ten faces, ionisation energies were on average 0.4 eV off in HSE06 and 0.8 in r²SCAN, and up to 1.1 and 1.7 too low (MgO), and seven faces' affinities 0.3 and 0.4 eV off on average, and up to 0.9 and 1.2; the surface energy is untested."}, "notes": ["The band edges are the crystal's own, and leave out the face's states in the gap, which either side may hold.", "The cut breaks 11.3 Mg–F (2.10 Å) and 5.7 Mg–N (2.10 Å) bonds per nm², for the two new faces together.", "The slab's two sides differ, so its energy and stress are their means, and any pair of numbers is in the order of the terminations.", "The slab is bare and stoichiometric. A learned potential (PET-OMat) chose its cut and starting positions, from which r²SCAN relaxed it, with its middle held. A reconstruction may have been missed.", "The remaining notes are on the crystal's structure and ground state.", "The gap in r²SCAN is typically 20 to 30% too narrow, by our tests."], "caution": "Some of these results are doubtful; see the notes after them.", "structure": {"cell": {"a": 4.205}, "sites": [["Mg", "3c", 0, 0.5, 0.5], ["N", "1b", 0.5, 0.5, 0.5], ["F", "3d", 0.5, 0, 0]], "relaxed_in": "r²SCAN", "starting_structure": "a measured one from the Crystallography Open Database", "slab": {"atoms": 42, "thickness_A": 25.2, "surface_cell": {"a": 4.21, "b": 4.21, "gamma": 90.0}}}, "values": {"mean_surface_energy_J_per_m2": 0.9, "ionisation_energy_eV": [4.53, 5.21], "electron_affinity_eV": [0.05, 0.73], "ionisation_energy_hse06_eV": [5.24, 5.76], "electron_affinity_hse06_eV": [-0.12, 0.4], "filled_surface_states_above_valence_top_eV": 0.35, "empty_surface_states_below_conduction_bottom_eV": 0.82, "mean_tensile_surface_stress_averaged_over_directions_N_per_m": 2.4, "outer_atoms_move_out_from_slab_middle_A": [{"Mg": -0.07, "F": 0.02}, {"Mg": 0.02, "N": -0.01, "F": 0.22}]}, "ground_state": {"method": "r²SCAN", "program": "dft", "energy_above_hull_meV_per_atom": 0, "magnetic_order": "none"}, "notes_on_the_results": {"notes": ["The lowest of the face's empty states lies only 0.87 eV under the lower of the two vacuum levels. If it's on that side, it may reach well outside the face."]}, "run_times": {"this_property": ["The learned potential PET-OMat, first guess at the structure, which DFT may not use (7 atoms): 8 s on 4 vCPUs (Intel Xeon).", "The learned potential PET-OMat, screening and relaxations of candidate slabs, 3 runs (at most 128 atoms): from 30 s (1 face) to 3.4 min (7 faces) on 16 vCPUs, summing to 5.2 min.", "r²SCAN single point, 13 runs: from 2 s (7 atoms, 150 k-points) to 77 s (42 atoms, 20 k-points, cell with vacuum) on 4 vCPUs, summing to 6.0 min.", "r²SCAN single point, 5 runs (cell with vacuum): from 23 s (63 atoms, 15 k-points) to 62 s (126 atoms, 9 k-points) on 16 vCPUs (AMD EPYC), summing to 2.9 min.", "r²SCAN relaxation in a fixed cell (28 atoms, 16 k-points, cell with vacuum, 5 steps): 12 s on 4 vCPUs (AMD EPYC 9R45).", "r²SCAN relaxation in a fixed cell, 7 runs (cell with vacuum): from 11 s (28 atoms, 12 k-points, 5 steps) to 52 s (84 atoms, 4 k-points, 7 steps) on 16 vCPUs (AMD EPYC), summing to 3.1 min.", "r²SCAN single point with band energies, 4 runs (cell with vacuum): from 17 s (42 atoms, 25 k-points, bands at 23 k-points) to 2.2 min (126 atoms, 9 k-points, bands at 14 k-points) on 16 vCPUs (AMD EPYC), summing to 4.1 min.", "r²SCAN single point with band energies (7 atoms, 5×5×5 k-mesh, bands at 1 k-point): 6 s on 4 vCPUs (AMD EPYC).", "HSE06 single point with band energies (7 atoms, 5×5×5 k-mesh, bands at 2 k-points): 9 s on 16 vCPUs (AMD EPYC).", "HSE06 single point, 3 runs (cell with vacuum): from 38 s (28 atoms, 9 k-points) to 4.3 min (42 atoms, 6 k-points) on 16 vCPUs (AMD EPYC), summing to 6.5 min.", "HSE06 single point (84 atoms, 4 k-points, cell with vacuum): 25 min on 32 vCPUs (AMD EPYC).", "Together these used 20 vCPU-hours.", "These runs were for 4 cuts of its faces together."]}}